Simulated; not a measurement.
{"formula": "Nb2Ni3Ge", "space_group": "P6_3/mmc", "property": "optical response and colour of a metal", "method": {"name": "r²SCAN", "program": "dft", "known_error": "In our tests on 21 metals, its reflectance near 633 nm missed the measured one by 4 percentage points in the median, but by 19 to 28 in copper, TiN and AuAl₂, and in an earlier test by 38 in VN."}, "notes": ["The spectrum is that of independent particles, without local fields or spin–orbit coupling. The free electrons' damping isn't calculated, but taken as 0.1 eV. The transitions between bands are smeared by 0.1 eV, and their lifetimes, which would smooth peaks and dips, are left out.", "A reflectance is a flat surface's at normal incidence, and the colour is that of its mirror reflection in daylight. They and ε are means over polarisations. The film is free-standing and has that mean ε, and the sunlight is AM1.5G. The sphere is far smaller than the wavelength, and a value for a range is a mean over photon energy.", "These are the figures of the magnetic order that is given, and can change much with that order. The plasma energy and colour can be far off if the moments are false.", "The lowest plasmon is taken as the first energy at which ε₁ rises through zero with an ε₂ under 2, or under 5 if that zero is sharp. The strongest peak of energy loss can lie far higher. Over 8 eV ε₁ often grazes zero, so the plasmon can be many eV wide, and another zero could have counted. Its energy hasn't been tested against measurement.", "The remaining notes are on the crystal's structure and ground state.", "r²SCAN can give a metal moments that are too large, or that the real one lacks, and can choose the wrong order."], "structure": {"cell": {"a": 4.885, "c": 7.726}, "sites": [["Nb", "4f", "1/3", "2/3", 0.0642], ["Ni", "6h", 0.8293, 0.6586, 0.25], ["Ge", "2a", 0, 0, 0]], "relaxed_in": "r²SCAN", "starting_structure": "a calculated one from the Materials Project"}, "values": {"unscreened_plasma_energy_of_free_electrons_eV": 3.14, "least_unscreened_plasma_energy_over_polarisations_eV": 2.79, "polarisation_of_plasmon_and_onset": "along c", "lowest_plasmon_eV": 19.55, "interband_onset_eV": null, "reflectance_percent": {"450 nm": 57, "550 nm": 54, "633 nm": 59, "650 nm": 59}, "permittivity_at_633_nm": {"ε1": -1.1, "ε2": 25}, "interband_ε2": {"0.5 eV": 63, "0.75 eV": 51, "1 eV": 53, "1.25 eV": 47, "1.5 eV": 36, "2 eV": 24, "3 eV": 16, "5 eV": 8.7}, "plasmonic_quality_−ε1/ε2_at_633_nm": 0.04, "colour_CIELAB": {"L*": 79, "a*": 2, "b*": 0, "C*": 2}, "sunlight_absorbed_by_an_opaque_piece_percent": 39, "daylight_through_a_10_nm_film_percent": 19, "width_of_hyperbolic_range_eV": 0.0, "absorption_of_a_small_sphere_in_water_um2_per_um3": {"400 to 700 nm": 12, "700 to 1350 nm": 3.7}, "mean_interband_ε2_from_800_to_2500_nm": 49}, "ground_state": {"method": "r²SCAN", "program": "dft", "energy_above_hull_meV_per_atom": 26, "magnetic_order": "ferromagnetic"}, "notes_on_the_results": {"notes": ["The free electrons' plasma energy is 3.14 eV (2.8 across c and 3.7 along c). The plasmon is given for light polarised along c, where the crystal conducts best. That polarisation's ε₁ first rises through zero at 1.61 eV, but with an ε₂ of 24 that is too damped to count as a plasmon. The lowest zero that is sharp, or has little loss, is the plasmon at 19.55 eV.", "For light polarised along c, the ε₂ of the transitions between bands is already over 1 at 0.3 eV, the lowest energy that is looked at, so no onset is given. A clear window, in which it stays under 1 just above the plasmon, is looked for only where the plasmon lies under 5 eV.", "At 633 nm, by axis, ε is −4.6 + 26i across c and 5.9 + 24i along c. Depending on the polarisation, it reflects 61% across c and 53% along c, a contrast of 8 points.", "The absorption of a small sphere of it in water has no strong, clear peak between 0.5 and 5 eV, but rises to 61 μm² per μm³ by 5 eV. The sphere's plasmon needs ε₁ near −3.5 and a small ε₂.", "From 0.3 eV, the lowest energy that is looked at, to 1.39 eV, ε₁ is negative for one polarisation and positive for another, and that is the widest of several such stretches. But to count as hyperbolic it has to be larger in size than ε₂ in both, and no such range is 0.05 eV wide. Within that stretch it comes nearest at 0.34 eV, where ε is 16 + 72i across c and −27 + 128i along c."]}, "run_times": {"this_property": ["r²SCAN single point with independent-particle optics (12 atoms, 700 k-points, 201 bands, k·p interpolation between the k-points, spin-polarised): 85 s on 16 vCPUs (AMD EPYC)."]}}